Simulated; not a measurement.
{"formula": "AgAlO2", "space_group": "P6_3/mmc", "property": "Bader charges", "method": {"name": "r²SCAN, with Bader's analysis of the density", "program": "our DFT code", "known_error": "In our tests on over 100 crystals, our DFT code's and VASP's mean charges of an element differed by 0.01 e in the median, and by about 0.3 e at most, in perchlorates, where our DFT code's match a calculation with all the electrons."}, "notes": ["A Bader charge is not an oxidation state: in a salt it's usually smaller, and in an alloy it also counts how the atoms share the space.", "Our own script averages the atoms' charges, and gives any maximum of the density on a bond between two like atoms of a non-metal or metalloid to those atoms.", "The remaining notes are on the crystal's structure and ground state.", "r²SCAN puts Cu's and Ag's filled d levels too high, so such a compound's gap is typically 0.8 to 1.5 eV too narrow, and can close."], "structure": {"cell": {"a": 2.88, "c": 12.26}, "sites": [["Ag", "2c", "1/3", "2/3", 0.25], ["Al", "2a", 0, 0, 0], ["O", "4f", "1/3", "2/3", 0.0779]], "relaxed_in": "r²SCAN", "starting_structure": "a measured one from the Crystallography Open Database"}, "values": {"mean_charges_e": {"Ag": 0.52, "Al": 2.58, "O": -1.55}, "mean_basin_volumes_Å3": {"Ag": 16.6, "Al": 3.2, "O": 12.1}}, "ground_state": {"method": "r²SCAN", "program": "our DFT code", "energy_above_hull_meV_per_atom": 0, "magnetic_order": "none"}, "run_times": {"this_property": ["Our DFT code, r²SCAN single point with Bader charges (8 atoms, 507 k-points): 5 s on 4 vCPUs (AMD EPYC)."]}}